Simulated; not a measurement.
{"formula": "TlAg2CeBr6", "space_group": "R3", "property": "Bader charges", "method": {"name": "r²SCAN+U (U = 1 eV on Ce), with Bader's analysis of the density", "program": "our DFT code", "known_error": "In our tests on over 100 crystals, our DFT code's and VASP's mean charges of an element differed by 0.01 e in the median, and by about 0.3 e at most, in perchlorates, where our DFT code's match a calculation with all the electrons."}, "notes": ["A Bader charge is not an oxidation state: in a salt it's usually smaller, and in an alloy it also counts how the atoms share the space.", "Our own script averages the atoms' charges, and gives any maximum of the density on a bond between two like atoms of a non-metal or metalloid to those atoms.", "The values leave out spin–orbit coupling.", "The remaining notes are on the crystal's structure and ground state.", "In our tests on UO₂, CeO₂ and CeF₃, the gap in r²SCAN+U was about 1 to 3 eV too narrow (against the measured gaps in Chen and Kaltsoyannis, J. Phys. Chem. C 126, 11426, 2022; Lukens et al., Chemical Science, 2023; and Itoh et al., Journal of Luminescence, 2009).", "r²SCAN+U can choose the wrong magnetic order, or give one to a crystal that really has none."], "caution": "The crystal's structure or ground state is in some doubt; see the notes after the results.", "values": {"mean_charges_e": {"Tl": 0.72, "Ag": 0.54, "Ce": 2.0, "Br": -0.63}, "mean_basin_volumes_Å3": {"Tl": 33.0, "Ag": 20.8, "Ce": 21.6, "Br": 37.7}}, "structure": {"cell": {"a": 7.452, "c": 20.375}, "sites": [["Tl", "3a", 0, 0, 0], ["Ag", "3a", 0, 0, 0.1919], ["Ag", "3a", 0, 0, 0.7062], ["Ce", "3a", 0, 0, 0.5181], ["Br", "9b", 0.0032, 0.3481, 0.4484], ["Br", "9b", 0.0766, 0.7385, 0.2781]], "relaxed_in": "r²SCAN+U (U = 1 eV on Ce)", "starting_structure": "a calculated one from the Alexandria database"}, "ground_state": {"method": "r²SCAN+U", "program": "our DFT code", "energy_above_hull_meV_per_atom": 43, "magnetic_order": "ferromagnetic", "kind_of_order_is_decided_in_this_method": false}, "notes_on_the_results": {"notes": ["The remaining notes are on the crystal's structure and ground state.", "The magnetic order is undecided, since the lowest states are too close to rank with confidence. The spins lie 7.5 Å or more apart and hardly couple, so they would be paramagnetic at all but the lowest temperatures."]}, "run_times": {"this_property": ["Our DFT code, r²SCAN+U single point with Bader charges (10 atoms, 128 k-points, spin-polarised): 55 s on 16 vCPUs (Intel Xeon)."]}}